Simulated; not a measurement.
{"formula": "Ba2Ag4In3Sn", "space_group": "P-4m2", "property": "optical response and colour of a metal", "method": {"name": "r²SCAN", "program": "dft", "known_error": "In our tests on 21 metals, its reflectance near 633 nm missed the measured one by 4 percentage points in the median, but by 19 to 28 in copper, TiN and AuAl₂, and in an earlier test by 38 in VN."}, "notes": ["The spectrum is that of independent particles, without local fields or spin–orbit coupling. The free electrons' damping isn't calculated, but taken as 0.1 eV. The transitions between bands are smeared by 0.1 eV, and their lifetimes, which would smooth peaks and dips, are left out.", "A reflectance is a flat surface's at normal incidence, and the colour is that of its mirror reflection in daylight. They and ε are means over polarisations. The film is free-standing and has that mean ε, and the sunlight is AM1.5G. The sphere is far smaller than the wavelength, and a value for a range is a mean over photon energy.", "r²SCAN puts the filled d bands of Ag too high, so any transitions from them begin too low, in a true metal by some tenths of an eV.", "The lowest plasmon is taken as the first energy at which ε₁ rises through zero with an ε₂ under 2, or under 5 if that zero is sharp. The strongest peak of energy loss can lie far higher. Over 8 eV ε₁ often grazes zero, so the plasmon can be many eV wide, and another zero could have counted. Its energy hasn't been tested against measurement."], "values": {"unscreened_plasma_energy_of_free_electrons_eV": 4.06, "least_unscreened_plasma_energy_over_polarisations_eV": 1.81, "polarisation_of_plasmon_and_onset": "across c", "lowest_plasmon_eV": 9.56, "interband_onset_eV": null, "reflectance_percent": {"450 nm": 51, "550 nm": 66, "633 nm": 67, "650 nm": 68}, "permittivity_at_633_nm": {"ε1": -11, "ε2": 14}, "interband_ε2": {"0.5 eV": 85, "0.75 eV": 40, "1 eV": 29, "1.25 eV": 30, "1.5 eV": 25, "2 eV": 13, "3 eV": 6.0, "5 eV": 5.2}, "plasmonic_quality_−ε1/ε2_at_633_nm": 0.81, "colour_CIELAB": {"L*": 85, "a*": -4, "b*": 12, "C*": 13}, "sunlight_absorbed_by_an_opaque_piece_percent": 34, "daylight_through_a_10_nm_film_percent": 35, "width_of_hyperbolic_range_eV": 0.0, "absorption_of_a_small_sphere_in_water_um2_per_um3": {"400 to 700 nm": 30, "700 to 1350 nm": 4.8}, "mean_interband_ε2_from_800_to_2500_nm": 37}, "structure": {"cell": {"a": 4.862, "c": 11.427}, "sites": [["Ba", "2g", 0, 0.5, 0.2479], ["Ag", "1a", 0, 0, 0], ["Ag", "1b", 0.5, 0.5, 0], ["Ag", "2g", 0, 0.5, 0.6341], ["In", "1c", 0.5, 0.5, 0.5], ["In", "2g", 0, 0.5, 0.8804], ["Sn", "1d", 0, 0, 0.5]], "relaxed_in": "r²SCAN", "starting_structure": "a calculated one from the Alexandria database"}, "ground_state": {"method": "r²SCAN", "program": "dft", "energy_above_hull_meV_per_atom": 48, "magnetic_order": "none"}, "notes_on_the_results": {"notes": ["The free electrons' plasma energy is 4.06 eV (4.8 across c and 1.8 along c). The plasmon is given for light polarised across c, where the crystal conducts best. With the transitions between bands, the lowest plasmon lies at 9.56 eV, where that polarisation's ε₁ rises through zero and ε₂, with the free electrons' part, is 1.1.", "Up to 8 eV, the mean ε₂ of the transitions between bands has a local peak of 7.2 at 3.8 eV. For light polarised across c, the ε₂ of the transitions between bands is already over 1 at 0.3 eV, the lowest energy that is looked at, so no onset is given. A clear window, in which it stays under 1 just above the plasmon, is looked for only where the plasmon lies under 5 eV.", "At 633 nm, depending on the polarisation, it reflects 69% across c and 64% along c, a contrast of 5 points.", "The absorption of a small sphere of it in water has no strong, clear peak between 0.5 and 5 eV, but rises to 84 μm² per μm³ by 5 eV. The sphere's plasmon needs ε₁ near −3.5 and a small ε₂.", "From 2.84 eV to 3.72 eV, ε₁ is negative for one polarisation and positive for another, and that is the widest of several such stretches. But to count as hyperbolic it has to be larger in size than ε₂ in both, and no such range is 0.05 eV wide. Within that stretch it comes nearest at 3.52 eV, where ε is −2.0 + 5.6i across c and 1.9 + 7.9i along c."]}, "run_times": {"this_property": ["r²SCAN single point with independent-particle optics (10 atoms, 256 k-points, 128-point k-mesh for the optics, 162 bands, k·p interpolation between the k-points): 99 s on 4 vCPUs (AMD EPYC)."]}}